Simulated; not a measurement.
{"formula": "Mg2ZnP2", "space_group": "P3m1", "property": "point defect", "of": {"defect": "interstitial P"}, "method": {"name": "HSE06 supercell at one k-point, with the atoms held where r²SCAN left them after a search in PBEsol, and corrected for its size", "program": "VASP 6.6.1, with our DFT code for the band gap and the permittivities, and pydefect 0.10.1 for the correction"}, "notes": ["Charges from +1 to −3 were calculated, in a supercell of 50 atoms whose images lie 9.6 Å apart. There, at one mean-value k-point, away from Γ, VASP relaxed 16 defect structures with PBEsol, and then, with r²SCAN, the best at each charge that the defect held. A relaxation stops, often at its first step in the second functional, once it is predicted to gain under 4 meV more in the first or 8 meV in the second, and that gain is counted. One that runs out of steps may have up to 50 meV left. The size correction (after Kumagai and Oba) uses a static permittivity of 22 to 26 by axis.", "Only its likeliest places were calculated, so a lower one may have been missed. Only the nearest neighbours are listed, so longer bonds may be left out.", "The remaining notes are on the crystal's structure and ground state.", "The gap in r²SCAN is typically 20 to 30% too narrow, by our tests."], "values": {"host_band_gap_eV": 1.65, "stable_charges": [1, -1], "transition_levels": [{"charges": "+1/-1", "above_valence_band_eV": 0.7, "below_conduction_band_eV": 0.95}]}, "structure": {"cell": {"a": 4.015, "c": 6.551}, "sites": [["Mg", "1a", 0, 0, 0], ["Mg", "1b", "1/3", "2/3", 0.3596], ["Zn", "1c", "2/3", "1/3", 0.7272], ["P", "1a", 0, 0, 0.6099], ["P", "1c", "2/3", "1/3", 0.1335]], "relaxed_in": "r²SCAN", "starting_structure": "a calculated one from the Materials Project"}, "ground_state": {"method": "r²SCAN", "program": "our DFT code", "energy_above_hull_meV_per_atom": 15, "magnetic_order": "none"}, "notes_on_the_results": {"notes": ["VASP then ran HSE06 on three of the defect's structures and on the perfect cell, with the atoms held. Those are the states that were stable in r²SCAN or might become so, and the hybrid hasn't tested any other charge. The valence-band top is the perfect cell's highest level, moved by r²SCAN's step from its k-point to the true top, and the gap of 1.7 eV is HSE06's by our DFT code.", "As the Fermi level rises through the gap, the defect's charge goes from +1 to −1. (+1/−1) lies 0.70 eV above the valence-band top and 0.95 eV below the conduction-band bottom. It takes more than one electron at once (negative U), and there the charge 0 lies 0.19 eV higher.", "Counting from the valence-band top, the study from r²SCAN's energies, in the same gap, has (+1/−1) at 0.72 eV.", "At a charge of −1, it has 1 P at 2.10 Å, 2 Zn at 2.32 Å and 2 Mg at 2.45 to 2.50 Å, and one P atom has moved 1.1 Å away from it. At a charge of +1, it has 2 P at 2.14 to 2.27 Å, 1 Zn at 2.29 Å and 1 Mg at 2.39 Å."], "on_the_method": {"known_error": "This sort of defect wasn't checked systematically, but donors' levels deeper than 0.1 eV were 0.3 eV from measured ones on average, and anion vacancies' 0.5 eV."}}, "run_times": {"this_property": ["Our DFT code, r²SCAN single point (5 atoms, 144 k-points): 5 s on 4 vCPUs (AMD EPYC).", "Our DFT code, HSE06 single point with band energies (5 atoms, 196 k-points, bands at 3 k-points): 33 s on 16 vCPUs (AMD EPYC).", "Our DFT code, r²SCAN single point with band energies (5 atoms, 243 k-points, bands at 4 k-points): 6 s on 4 vCPUs (AMD EPYC).", "Our DFT code, r²SCAN DFPT Γ-point phonons, permittivity and Born charges with their ground state (5 atoms, 196 k-points, 600-point k-mesh for the density and further k-points of its own for the field's response): 52 s on 4 vCPUs (AMD EPYC 9R45).", "pydefect, finite-size charge corrections, 21 runs: 2 to 3 s each on 4 vCPUs (AMD EPYC), summing to 53 s.", "Its runs, timed or not, include those on the perfect crystal, and the semilocal search for the defect's structures."]}}